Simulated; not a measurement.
{"formula": "CoNi2Pt", "space_group": "Pmm2", "property": "orbital make-up of the electronic states", "method": {"name": "r²SCAN, with Löwdin's projections of the states", "program": "our DFT code", "known_error": "In our tests on 61 crystals, our DFT code and VASP agreed within 0.05 eV on a centre and 1 point on a share nine times in ten, but another choice of orbitals often changes a share by 10 to 60% of itself, and typically moves a centre by 0.1 eV, or by 0.3 for an early metal's d and 0.7 for a metal's p."}, "notes": ["Our DFT code projects the states on free atoms' orbitals, made orthogonal by Löwdin's method, and our own script averages over energy, so counts and shares are approximate.", "A shell's centre is the mean energy of the middle 80% of its filled states, over all its element's atoms, and its marks are the means around their 10% and 90% points. Its count includes its share of the bonds, so a formally empty shell has one too.", "Energies are from the Fermi level, and states are counted down to −12 eV. A shell may have gaps between its marks, so its centre is a mean and needn't be a level. Weight in a distant band can pull a mark far out, and the centre too.", "Densities of states are of both spins, and are converged to about 5%, except beside narrow peaks and in dips. Those at the Fermi level are averaged over about 0.1 eV, so beside a steep edge they take in its tail.", "The rest of the states lies in shells that aren't named, such as most elements' outer s, or in no orbital, as between the atoms. Most metals' empty p shells aren't projected on, so their neighbours' counts and shares take in part of that weight.", "These states are calculated without spin–orbit coupling, which would split Pt 5d.", "The remaining notes are on the crystal's structure and ground state.", "r²SCAN puts the magnetic metals Cr, Fe and Co too low in energy beside many of their compounds, so one that has been made can seem unstable, most of all where that element is among its competing phases.", "r²SCAN can give a metal moments that are too large, or that the real one lacks, and can choose the wrong order."], "caution": "The crystal's structure or ground state is in some doubt; see the notes after the results.", "values": {"filled_shells": {"Co 3d": {"electrons_per_atom": 7.7, "centre_eV": -2.9, "lower_mark_eV": -5.2, "upper_mark_eV": -0.8}, "Ni 3d": {"electrons_per_atom": 8.8, "centre_eV": -2.22, "lower_mark_eV": -4.3, "upper_mark_eV": -0.7}, "Pt 5d": {"electrons_per_atom": 9.0, "centre_eV": -4.03, "lower_mark_eV": -6.2, "upper_mark_eV": -1.2}}, "states_at_the_fermi_level_per_eV_per_atom": 1.04, "mean_states_per_eV_per_atom_in_ranges_from_the_fermi_level": {"−1.5 to 0 eV": 1.48, "−0.3 to 0 eV": 1.0, "0 to 0.3 eV": 0.95, "0 to 1.5 eV": 0.8}, "shares_at_the_fermi_level_percent": {"Ni 3d": 56, "Co 3d": 25, "Pt 5d": 10, "the rest": 9}, "states_at_the_fermi_level_per_eV_per_atom_of_its_element": {"Co 3d": 1.04, "Ni 3d": 1.16, "Pt 5d": 0.41}}, "structure": {"cell": {"a": 2.602, "b": 3.587, "c": 5.133}, "sites": [["Co", "1a", 0, 0, 0], ["Ni", "1a", 0, 0, 0.4663], ["Ni", "1d", 0.5, 0.5, 0.2338], ["Pt", "1d", 0.5, 0.5, 0.7339]], "relaxed_in": "r²SCAN", "starting_structure": "a calculated one from the Alexandria database"}, "ground_state": {"method": "r²SCAN", "program": "our DFT code", "energy_above_hull_meV_per_atom": 42, "magnetic_order": "ferromagnetic"}, "notes_on_the_results": {"notes": ["Within 1.5 eV of the Fermi level the density of states, per eV and atom and averaged over about 0.1 eV, is highest (2.28) at −1.30 eV. Within 1.5 eV of the Fermi level it is lowest (0.32) at the upper end of that range.", "The remaining notes are on the crystal's structure and ground state.", "Another structure of this formula, one from Alexandria in space group I-4m2, lies 24 meV per atom below the crystal."]}, "run_times": {"this_property": ["Our DFT code, r²SCAN single point with density of states (4 atoms, 980 k-points, 5,850-point k-mesh for the density of states, spin-polarised): 2.0 min on 16 vCPUs (Intel Xeon)."]}}